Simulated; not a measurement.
{"formula": "Rb2FeTe3O12", "space_group": "R-3m", "property": "electric field gradients and quadrupole couplings", "method": {"name": "r²SCAN", "program": "dft", "known_error": "In our tests on 74 crystals, none a known magnet or with a U, 83 quadrupole couplings lay typically 10% from the measured ones, but small ones can be far off, and in four salts with nearly degenerate d orbitals Fe's Mössbauer splittings were mostly 1.6 to 3 times too large."}, "notes": ["The gradients are for atoms at rest. Vzz is the tensor's principal value of largest size. A coupling is the size of eQVzz/h, for the isotope's tabulated quadrupole moment Q (Stone, IAEA, INDC(NDS)-0833, 2021). A site's number counts its element's sites in the structure's order.", "Spin–orbit coupling is left out, which can move the gradients at and beside Te. In our tests it moved some heavy elements' by next to nothing, and Bi's in Bi₂Se₃ by over half.", "The remaining notes are on the crystal's structure and ground state.", "r²SCAN can choose the wrong magnetic order, or give one to a crystal that really has none."], "caution": "The crystal's structure or ground state is in some doubt; see the notes after the results.", "structure": {"cell": {"a": 7.174, "c": 17.195}, "sites": [["Rb", "6c", 0, 0, 0.3694], ["Fe", "3a", 0, 0, 0], ["Te", "9d", 0.5, 0, 0.5], ["O", "18h", 0.1285, 0.8715, 0.939], ["O", "18h", 0.1314, 0.8686, 0.1939]], "relaxed_in": "r²SCAN", "starting_structure": "a guess, made by putting other elements into another crystal's structure, and relaxing or resizing it with learned potentials"}, "values": {"sites": {"Rb": {"Vzz_1e21_V_per_m2": 1.11, "asymmetry": 0.52, "Vzz_axis": "at 80° to its shortest bond (to O)", "isotope": "87Rb", "quadrupole_coupling_size_MHz": 3.59, "highest_NQR_line_MHz": 1.87}, "Fe": {"Vzz_1e21_V_per_m2": 5.17, "asymmetry": 0.26}, "Te": {"Vzz_1e21_V_per_m2": -22.7, "asymmetry": 0.27}, "O1": {"Vzz_1e21_V_per_m2": 14.3, "asymmetry": 0.37, "isotope": "17O", "quadrupole_coupling_size_MHz": 8.83, "highest_NQR_line_MHz": 2.58}, "O2": {"Vzz_1e21_V_per_m2": 13.8, "asymmetry": 0.59, "isotope": "17O", "quadrupole_coupling_size_MHz": 8.54, "highest_NQR_line_MHz": 2.42}}}, "ground_state": {"method": "r²SCAN", "program": "dft", "energy_above_hull_meV_per_atom": 0, "magnetic_order": "antiferromagnetic"}, "notes_on_the_results": {"notes": ["The gradients are those of the magnetic state, whose order, uneven filling of the orbitals or slight distortion can give a site a gradient or an asymmetry that the structure's symmetry forbids. Where it makes a site's atoms differ, the largest is given. Vzz runs from −22.7 to −8.6 at Te and from +13.4 to +14.3 at O1. An NQR line leaves out the hyperfine field of that order, which would split it.", "The remaining notes are on the crystal's structure and ground state.", "A distortion to a lower symmetry strains the crystal by up to 1.5% and shifts atoms by up to 0.06 Å, which is averaged out in the structure that is given.", "The ground state's band edges weren't searched for again with spin–orbit coupling, so its gap with that may be too wide.", "Without a U, the gap in r²SCAN of a compound with moments on an open d shell can be several times too narrow."]}, "run_times": {"this_property": ["r²SCAN single point with electric field gradients (36 atoms, 75 k-points, spin-polarised): 45 s on 16 vCPUs (Intel Xeon)."]}}